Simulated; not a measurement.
{"formula": "MgAl2S4", "space_group": "R-3m", "property": "Seebeck coefficient against doping and temperature", "of": {"carriers": "electrons"}, "method": {"name": "Boltzmann equation at a constant relaxation time, on r²SCAN's bands with spin–orbit coupling and without rVV10", "program": "The DFT code and BoltzTraP2 26.3.1", "known_error": "In our only tests with gaps over 1 eV in r²SCAN, on three oxides and TiCoSb, whose gaps reach 2.2 eV, it fell short of all 14 measured coefficients, typically by a third. Our checks add no k-points between the lines that a note describes, so a value can occasionally be off by several times what they show, above all where many bands cross near an edge, as in a supercell."}, "notes": ["Each mass is that of one parabolic band with as many electrons and the same conductivity or Seebeck coefficient.", "While one sign of carrier conducts, the coefficient depends on how the relaxation time changes with energy, and not on its length. The second set of values has scattering in proportion to the density of states, which in doped crystals missed measurements by more, nearly always falling short, and sometimes had the wrong sign.", "Doping only moves the Fermi level in the static crystal's bands, which is crude at 10²¹ per cm³. Phonon drag and polarons are left out, and whether the crystal can be so doped or so heated isn't calculated.", "The remaining notes are on the crystal's structure and ground state.", "The gap in r²SCAN+rVV10 is typically 20 to 30% too narrow, by our tests."], "caution": "Some of these results are doubtful; see the notes after them.", "values": {"net_doping_per_cm3": [1e+18, 1e+19, 1e+20, 1e+21], "seebeck_coefficient_microvolt_per_K": {"300 K": [-558, -362, -184, -62], "600 K": [-668, -470, -278, -107], "900 K": [-720, -522, -326, -141]}, "seebeck_coefficient_with_scattering_by_density_of_states_microvolt_per_K": {"300 K": [-495, -298, -120, -54], "600 K": [-602, -404, -217, -91], "900 K": [-670, -472, -280, -120]}, "seebeck_coefficient_by_axis_microvolt_per_K": {"a": {"300 K": [-562, -366, -188, -63], "600 K": [-672, -475, -282, -109], "900 K": [-724, -525, -329, -142]}, "c": {"300 K": [-518, -321, -132, -6], "600 K": [-591, -392, -197, -37], "900 K": [-636, -438, -242, -71]}}, "conductivity_over_relaxation_time_1e18_per_ohm_m_s": {"300 K": [0.058, 0.58, 5.7, 55], "600 K": [0.056, 0.56, 5.6, 54], "900 K": [0.055, 0.55, 5.5, 54]}, "conductivity_over_relaxation_time_by_axis_1e18_per_ohm_m_s": {"a": {"300 K": [0.079, 0.79, 7.9, 80], "600 K": [0.08, 0.8, 8.0, 80], "900 K": [0.079, 0.79, 7.9, 79]}, "c": {"300 K": [0.015, 0.15, 1.3, 3.6], "600 K": [0.0092, 0.091, 0.81, 3.4], "900 K": [0.0062, 0.061, 0.57, 3.1]}}, "fermi_level_above_the_conduction_band_bottom_eV": {"300 K": [-0.1, -0.04, 0.04, 0.19], "600 K": [-0.26, -0.14, -0.01, 0.18], "900 K": [-0.45, -0.27, -0.08, 0.16]}, "conductivity_mass_in_electron_masses": {"300 K": [0.49, 0.49, 0.49, 0.51], "600 K": [0.5, 0.5, 0.5, 0.52], "900 K": [0.51, 0.51, 0.51, 0.53]}, "seebeck_mass_in_electron_masses": {"300 K": [1.7, 1.7, 1.8, 2.1], "600 K": [1.9, 1.9, 2.0, 2.0], "900 K": [1.9, 1.9, 1.9, 1.9]}, "highest_power_factor_over_relaxation_time_1e10_W_per_m_K2_s": {"300 K": 26, "600 K": 67, "900 K": 110}, "doping_at_that_power_factor_per_cm3": {"300 K": 5e+20, "600 K": 6e+20, "900 K": 8e+20}, "seebeck_coefficient_at_that_power_factor_microvolt_per_K": {"300 K": -99, "600 K": -145, "900 K": -155}, "with_a_coefficient_of_at_least_100_microvolt_per_K": {"highest_power_factor_over_relaxation_time_1e10_W_per_m_K2_s": {"300 K": 26}, "doping_at_that_power_factor_per_cm3": {"300 K": 5e+20}, "seebeck_coefficient_at_that_power_factor_microvolt_per_K": {"300 K": -101}}, "gap_of_these_bands_eV": 2.46}, "structure": {"cell": {"a": 3.685, "c": 36.643}, "sites": [["Mg", "3a", 0, 0, 0], ["Al", "6c", 0, 0, 0.2369], ["S", "6c", 0, 0, 0.1224], ["S", "6c", 0, 0, 0.2957]], "relaxed_in": "r²SCAN+rVV10", "starting_structure": "a calculated one from the Materials Project"}, "ground_state": {"method": "r²SCAN+rVV10", "program": "dft", "energy_above_hull_meV_per_atom": 38, "magnetic_order": "none"}, "notes_on_the_results": {"notes": ["The bands have a gap of 2.46 eV, against a gap of 2.49 eV without spin–orbit coupling.", "The sums count the calculated bands' states within 1.2 eV of the band edges, with BoltzTraP2's limit on the Fermi function's argument (fd._FD_XMAX) set to 60. For the second set, our script finds the mean squared velocity at each energy in bins of 0.005 meV, on up to eight randomly shifted k-meshes.", "BoltzTraP2 interpolated the bands from 1,789 k-points that symmetry leaves distinct, and misses further points near the edges by about 1 meV. The crystal's lattice planes lie up to 12.2 Å apart, so each k-point near a band edge was put on a line of 16 across the zone, at right angles to those planes. As a check, the sums were repeated with lines of half as many, and with a Fourier series that is smoother from one line to the next, each time with other random shifts. That changes the given tables of Seebeck coefficients and conductivities by 1% or less, with a coefficient's size taken as at least 86 μV/K and at most 500.", "The values without an axis are for grains of all orientations side by side. It can conduct under 5% as well along c as it does at best, so the coefficient there is of little use.", "The highest power factor is sought among the dopings of 10¹⁷ to 10²¹ per cm³ that give the coefficient the carriers' own sign, and leave the Fermi level within 0.5 eV of the gap. At 300 K its coefficient is under 100 μV/K in size, so the carriers' own conduction of heat would leave a poor thermoelectric.", "The remaining notes are on the crystal's structure and ground state.", "The crystal lies 38 meV per atom above another structure of this formula, a measured one (COD 1536643) in space group Pnma."]}, "run_times": {"this_property": ["r²SCAN single point, 2 runs (7 atoms): 4 s (100 k-points) and 5 s (256 k-points) on 4 vCPUs (AMD EPYC).", "r²SCAN single point with band energies, 2 runs (7 atoms, 100 k-points): 4 s (bands at 19 k-points) and 5 s (bands at 59 k-points) on 4 vCPUs (AMD EPYC).", "r²SCAN+SOC single point with band energies, 3 runs (7 atoms, 100 k-points): from 6 s (bands at 30 k-points) to 13 s (bands at 208 k-points) on 16 vCPUs (AMD EPYC), summing to 29 s.", "r²SCAN+SOC single point with band energies, 6 runs (7 atoms, 100 k-points): from 30 s (bands at 244 k-points) to 2.3 min (bands at 245 k-points) on 4 vCPUs, summing to 8.7 min.", "BoltzTraP2, band interpolation and Boltzmann transport, 3 runs (7 atoms, 7 bands): from 23 s (905 irreducible k-points) to 50 s (1,789 irreducible k-points) on 4 vCPUs (AMD EPYC), summing to 2.0 min.", "Together these used 52 vCPU-minutes."]}}